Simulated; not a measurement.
{"formula": "OsGa3", "space_group": "P4_2/mnm", "property": "band gap under pressure", "method": {"name": "r²SCAN, from cells of slightly less and more volume with the shape and atoms relaxed, at 0 K", "program": "dft", "known_error": "In our tests of r²SCAN on nine mostly stiff crystals without moments, the gap's dE/d ln V was on average 1.0 eV from the measured one and its dE/dP 7 meV per GPa, though a soft crystal's error per GPa can be many times that."}, "notes": ["The slopes leave out spin–orbit coupling, which can change them.", "The remaining notes are on the crystal's structure and ground state.", "In an intermetallic compound, boride, carbide or silicide of a transition metal, the gap in r²SCAN can be too wide as well as too narrow."], "caution": "Some of these results are doubtful; see the notes after them.", "structure": {"cell": {"a": 6.483, "c": 6.788}, "sites": [["Os", "4f", 0.161, 0.161, 0], ["Ga", "4c", 0, 0.5, 0], ["Ga", "8j", 0.3456, 0.3456, 0.266]], "relaxed_in": "r²SCAN", "starting_structure": "a calculated one from the Materials Project"}, "values": {"gap_slope_with_pressure_meV_per_GPa": -10.2, "gap_slope_with_log_volume_eV": 1.38, "least_direct_gap_slope_with_log_volume_eV": -0.33, "hydrostatic_bulk_modulus_GPa": 135}, "ground_state": {"method": "r²SCAN", "program": "dft", "energy_above_hull_meV_per_atom": 0, "band_gap_eV": 0.88, "band_gap_with_spin_orbit_eV": 0.88, "magnetic_order": "none"}, "notes_on_the_results": {"notes": ["With 2% less and more volume (steps of 0.02 in ln V), and the shape and atoms relaxed, the pressure changes by +2.82 and −2.57 GPa, which is a bulk modulus of 135 GPa. Each 1% of volume changes a by 0.28% and c by 0.45%.", "The r²SCAN gap changes by −29 meV when squeezed and by +26 meV when stretched, so dE/d ln V is 1.38 eV and dE/dP is −10.2 meV per GPa.", "The least direct gap changes by +6 meV when squeezed and by −7 meV when stretched, so its dE/d ln V is −0.33 eV and its dE/dP is 2.4 meV per GPa.", "A slope of under 1 eV in the volume is within the method's error, so even its sign is unsure."]}, "run_times": {"this_property": ["r²SCAN relaxation in a fixed cell, 5 runs (16 atoms, 128 k-points): from 8 s (1 step) to 20 s (4 steps) on 16 vCPUs (AMD EPYC), summing to 66 s.", "r²SCAN single point with band energies, 3 runs (16 atoms, bands at 55 k-points): from 9 s to 10 s (both of those: 36 k-points) on 16 vCPUs (AMD EPYC), summing to 29 s.", "Together these used 25 vCPU-minutes."]}}